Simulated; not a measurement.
{"formula": "C16H10N2OS", "space_group": "P-1", "property": "band gap", "method": {"name": "HSE06, without phonons or spin–orbit coupling, but for the values that name the coupling", "program": "dft", "known_error": ""}, "notes": ["Coordinates of k are in the reciprocal axes of the conventional cell."], "structure": {"cell": {"a": 6.679, "b": 8.544, "c": 11.229, "alpha": 99.07, "beta": 92.99, "gamma": 90.78}, "sites": [["C", "2i", 0.0187, 0.2015, 0.4662], ["C", "2i", 0.02, 0.9914, 0.1848], ["C", "2i", 0.0302, 0.7736, 0.6516], ["C", "2i", 0.0758, 0.7121, 0.4382], ["C", "2i", 0.076, 0.1377, 0.2462], ["C", "2i", 0.1356, 0.9031, 0.0893], ["C", "2i", 0.1574, 0.1016, 0.7969], ["C", "2i", 0.1681, 0.2511, 0.8713], ["C", "2i", 0.1717, 0.6617, 0.6732], ["C", "2i", 0.2175, 0.6006, 0.4596], ["C", "2i", 0.244, 0.2244, 0.2185], ["C", "2i", 0.2655, 0.5759, 0.577], ["C", "2i", 0.3125, 0.0615, 0.719], ["C", "2i", 0.3249, 0.3584, 0.8686], ["C", "2i", 0.469, 0.1688, 0.7155], ["C", "2i", 0.4754, 0.316, 0.7895], ["H", "2i", 0.035, 0.7293, 0.3465], ["H", "2i", 0.1309, 0.1157, 0.4828], ["H", "2i", 0.2105, 0.6439, 0.7649], ["H", "2i", 0.2867, 0.53, 0.3846], ["H", "2i", 0.3123, 0.947, 0.6623], ["H", "2i", 0.3313, 0.4724, 0.9269], ["H", "2i", 0.3737, 0.4878, 0.5942], ["H", "2i", 0.4022, 0.6005, 0.2128], ["H", "2i", 0.4119, 0.863, 0.3452], ["H", "2i", 0.4939, 0.8852, 0.9383], ["O", "2i", 0.3677, 0.84, 0.9609], ["N", "2i", 0.2972, 0.9533, 0.0486], ["N", "2i", 0.3732, 0.3111, 0.2049], ["S", "2i", 0.0325, 0.7137, 0.0343]], "relaxed_in": "r²SCAN+rVV10", "starting_structure": "a measured one from the Crystallography Open Database"}, "values": {"band_gap_eV": 2.49, "gap_type": "direct", "valence_top_at": "zone-boundary point k = (0.5, −0.5, 0)", "conduction_bottom_at": "zone-boundary point k = (0.5, −0.5, 0)", "least_direct_gap_eV": 2.49, "band_gap_with_spin_orbit_eV": 2.49}, "ground_state": {"method": "r²SCAN+rVV10", "program": "dft", "energy_above_hull_meV_per_atom": 316, "band_gap_eV": 1.81, "magnetic_order": "none"}, "notes_on_the_results": {"notes": ["Spin–orbit coupling doesn't change the gap in r²SCAN on this structure, and so is taken not to change HSE06's."]}, "run_times": {"this_property": ["HSE06 single point with band energies (60 atoms, 18 k-points, bands at 6 k-points): 50 s on 32 vCPUs (Intel Xeon).", "r²SCAN single point, 2 runs (60 atoms): 14 s (18 k-points) and 16 s (72 k-points) on 16 vCPUs.", "r²SCAN single point with band energies, 3 runs (60 atoms, 18 k-points): from 8 s (bands at 30 k-points) to 15 s (bands at 96 k-points) on 16 vCPUs (AMD EPYC), summing to 34 s.", "r²SCAN+SOC single point with band energies (60 atoms, 18 k-points, with a search for the band edges over many further k-points): 42 s on 16 vCPUs (AMD EPYC).", "Together these used 55 vCPU-minutes.", "Of these, the runs added for a study of the band edges with spin–orbit coupling (methods run: r²SCAN, r²SCAN+SOC) used 28 vCPU-minutes.", "A calculation may also rest on runs that weren't added for it."]}}